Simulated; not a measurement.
{"formula": "MgIn2Sn6", "space_group": "C2/m", "property": "band gap", "method": {"name": "HSE06, without phonons or spin–orbit coupling, but for the values that name the coupling", "program": "dft", "known_error": "In our tests HSE06 closed several narrow gaps, of up to 0.3 eV, and an optical one of 0.75 eV. A zero can also be false where the real crystal has a lower symmetry."}, "caution": "The crystal's structure or ground state is in some doubt; see the notes after the results.", "values": {"band_gap_eV": 0.0, "band_gap_with_spin_orbit_eV": 0.0}, "structure": {"cell": {"a": 13.286, "b": 9.466, "c": 4.75, "beta": 90.35}, "sites": [["Mg", "2a", 0, 0, 0], ["In", "4i", 0.3015, 0, 0.1782], ["Sn", "4i", 0.1862, 0, 0.6798], ["Sn", "8j", 0.0667, 0.2644, 0.7413]], "relaxed_in": "r²SCAN", "starting_structure": "a calculated one from the Alexandria database"}, "ground_state": {"method": "r²SCAN", "program": "dft", "energy_above_hull_meV_per_atom": 68, "band_gap_eV": 0.0, "band_gap_with_spin_orbit_eV": 0.0, "magnetic_order": "none"}, "notes_on_the_results": {"notes": ["The valence and conduction bands overlap, by at least 0.10 eV.", "When HSE06 is made self-consistent with spin–orbit coupling, any gap is still under 0.05 eV.", "The remaining notes are on the crystal's structure and ground state.", "The ground state's bands, in r²SCAN, touch or overlap only slightly, and that functional can close a real gap."]}, "run_times": {"this_property": ["HSE06 single point with band energies (9 atoms, 54 k-points, bands at 4 k-points): 17 s on 16 vCPUs (AMD EPYC).", "HSE06+SOC single point with band energies (9 atoms, 54 k-points, bands at 2 k-points): 2.2 min on 32 vCPUs (AMD EPYC).", "Together these used 74 vCPU-minutes."]}}